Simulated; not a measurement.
{"formula": "CePtAl5", "space_group": "P4/mmm", "property": "plasma frequency and Fermi velocity", "method": {"name": "r²SCAN", "program": "The DFT code and BoltzTraP2 26.3.1", "known_error": "In our tests on 28 metals, its plasma frequencies missed the measured ones by 13% in the median and were mostly too high, most of all in the magnets Fe and FeSn, at 1.7 and 2.6 times the measured."}, "notes": ["BoltzTraP2 interpolated the bands from 1224 irreducible k-points. The sums over the Fermi surface are at 300 K, without spin–orbit coupling. The plasma frequency is Drude's, unscreened. All electrons are taken to have one mean free path λ, which isn't calculated. Correlations that make electrons heavier are left out.", "These are the figures of the magnetic order that is given, and can change much with that order.", "Where Ce's 4f states lie at the Fermi level, their correlation can make the real velocity and plasma frequency far lower.", "The remaining notes are on the crystal's structure and ground state.", "r²SCAN leaves the 4f electron of trivalent Ce at the Fermi level, which can make an insulator a metal. A partly filled 4f shell has several states in r²SCAN, and a calculation can end in one that is up to 0.1 eV per atom above the lowest.", "r²SCAN can give a metal moments that are too large, or that the real one lacks, and can choose the wrong order."], "values": {"plasma_frequency_eV": 3.39, "rms_fermi_velocity_1e5_m_per_s": 4.37, "resistivity_times_mean_free_path_1e-16_ohm_m2": 21.7, "lowest_plasma_frequency_eV": 1.28, "highest_plasma_frequency_eV": 4.05, "resistivity_times_mean_free_path_along_best_axis_1e-16_ohm_m2": 15.8, "resistivity_times_mean_free_path_along_worst_axis_1e-16_ohm_m2": 86.7}, "structure": {"cell": {"a": 4.344, "c": 6.954}, "sites": [["Ce", "1a", 0, 0, 0], ["Pt", "1b", 0, 0, 0.5], ["Al", "1c", 0.5, 0.5, 0], ["Al", "4i", 0, 0.5, 0.3016]], "relaxed_in": "r²SCAN", "starting_structure": "a calculated one from the Alexandria database"}, "ground_state": {"method": "r²SCAN", "program": "dft", "energy_above_hull_meV_per_atom": 47, "magnetic_order": "antiferromagnetic"}, "notes_on_the_results": {"notes": ["The plasma frequency is 4.05 eV in the ab plane and 1.28 along c, with a root mean square of 3.39. On their own k-mesh, these sums have 0.43 states per eV and atom at the Fermi level.", "The resistivity times λ is 15.8 × 10⁻¹⁶ Ω m² in the ab plane and 86.7 along c, with a harmonic mean of 21.7."]}, "run_times": {"this_property": ["r²SCAN single point with band energies, 10 runs (14 atoms, 400 k-points, spin-polarised): from 27 s (bands at 89 k-points) to 99 s (bands at 528 k-points) on 16 vCPUs (Intel Xeon), summing to 7.8 min.", "BoltzTraP2, band interpolation and Boltzmann transport, 5 runs (14 atoms, 14 bands): from 5 s (38 irreducible k-points) to 15 s (1,224 irreducible k-points) on 4 vCPUs (Intel Xeon), summing to 38 s.", "Together these used 2.1 vCPU-hours."]}}